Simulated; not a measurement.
{"formula": "Ag2HgSnS4", "space_group": "Pmn2_1", "property": "band gap", "method": {"name": "HSE06, without phonons or spin–orbit coupling, but for the values that name the coupling", "program": "dft", "known_error": "In our tests on 80 compounds of Cu or Ag, HSE06 missed the measured gap by 0.35 eV on average, and was usually too narrow."}, "notes": ["The change that spin–orbit coupling makes to the gap is from HSE06 made self-consistent with it."], "structure": {"cell": {"a": 8.003, "b": 7.174, "c": 6.772}, "sites": [["Ag", "4b", 0.2545, 0.1692, 0], ["Hg", "2a", 0, 0.647, 0.0154], ["Sn", "2a", 0, 0.3323, 0.5142], ["S", "2a", 0, 0.3208, 0.158], ["S", "2a", 0, 0.6474, 0.6361], ["S", "4b", 0.243, 0.1636, 0.6296]], "relaxed_in": "r²SCAN+rVV10", "starting_structure": "a calculated one from the Materials Project"}, "values": {"band_gap_eV": 1.03, "gap_type": "direct", "valence_top_at": "Γ", "conduction_bottom_at": "Γ", "least_direct_gap_eV": 1.03, "band_gap_with_spin_orbit_eV": 1.02, "least_direct_gap_with_spin_orbit_eV": 1.02}, "measured": ["Measured: band gap 1.32 eV (wurtzite-stannite)."], "ground_state": {"method": "r²SCAN+rVV10", "program": "dft", "energy_above_hull_meV_per_atom": 17, "band_gap_eV": 0.35, "band_gap_with_spin_orbit_eV": 0.34, "magnetic_order": "none"}, "notes_on_the_results": {"notes": ["The coupling changes the ground state's gap, and its direct gaps on average, by so little that the bands are taken not to be inverted by it."]}, "run_times": {"this_property": ["HSE06 single point with band energies, 3 runs (16 atoms): from 20 s (12 k-points, bands at 2 k-points) to 69 s (54 k-points, bands at 3 k-points) on 16 vCPUs (AMD EPYC), summing to 2.3 min.", "HSE06+SOC single point with band energies (16 atoms, 3×3×3 k-mesh, bands at 1 k-point): 5.1 min on 16 vCPUs (AMD EPYC).", "Together these used 2.0 vCPU-hours."]}}